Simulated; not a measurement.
{"material": "amorphous Ga₀.₉La₀.₁O₁.₀₉N₀.₂₇ on 4H-SiC", "family": "amorphous insulators on GaN and silicon carbide", "design": {"channel": "4H-SiC", "host": "Ga", "guest": "La", "share": 0.1, "nitrogen": 0.2}, "what": "one periodic stack of amorphous Ga₀.₉La₀.₁O₁.₀₉N₀.₂₇ and 4H-SiC(0001), with two interfaces", "formula": "Ga45La5C120H24N16O63Si120", "method": "Quenched from the melt with the learned potential PET-MAD, and partly relaxed in r²SCAN with the channel's inner planes held. The barriers use this stack's line-up, HSE06 edges for the channel, and dielectric-dependent PBE0 edges for the vibrating glass. The channel is two mirrored halves, whose backs are capped with hydrogen and face each other across a gap.", "check_against_measurements": {"summary": "Barriers for holes were compared with 18 photoemission values from three groups, mostly of simple oxides on GaN. A change of insulator within one group's values was 0.63 eV off, against 1.03 eV for predicting no change, but among the metal oxides alone it was hardly better than predicting no change. Barriers for electrons failed the same check (1.6 eV off, no better than no change), and oxynitrides, the interface's own dipole and the other properties are unchecked.", "properties": {"barrier for holes": {"bar": "missed, with an error in a change of 0.63 eV, where 0.5 was allowed and predicting no change gives 1.03", "least_change_taken_as_resolved": "0.65 eV"}}, "failed": {"barrier for electrons": "an error in a change of 1.63 eV, against a bar of 0.50 and 1.60 for predicting no change"}}, "known_limit": "Against 12 measured cases on GaN and SiC, ten of this method's conduction edges were within about 0.8 eV, as often high as low. MgO's was about 3 eV too low, and that of an oxide of Al and Ti 1.5 eV too high. So a change in the barrier for electrons between insulators was no better than predicting none.", "caveats": ["By our own rule, a cell is partly crystallised if its cations' strongest Bragg peak is over half a perfect crystal's. Glassy ones have 0.15 to 0.4 of it, and some lie between.", "The hybrid's gaps of these glasses can miss those of real films by about 2 eV either way. Silica's is 9.9 eV against a measured 8.9 (Afanas'ev and Stesmans, 2000), and MgO's barriers on GaN are 2.3 eV for holes and 0.1 for electrons, against a measured 1.2 and 2.8 (Supardan and colleagues, 2019)."], "quench_ps": 14.1, "partly_crystallised": false, "strongest_bragg_peak_of_the_cations": 0.165, "barriers_ev": {"electrons": -0.879, "holes": 1.756}, "r2scan_gap_at_one_k_point_ev": 2.037, "largest_force_left_ev_angstrom": 0.1, "structure_from_learned_potential": {"lattice_angstrom": [[9.228, 5.328, 0.0], [-9.228, 5.328, 0.0], [0.0, 0.0, 46.045]], "sites_fractional": [["Si", 0.006, 0.5058, 0.5942], ["Si", 0.1707, 0.8359, 0.5934], ["Si", 0.9967, 0.0007, 0.5952], ["Si", 0.1691, 0.3346, 0.5945], ["Si", 0.3401, 0.6689, 0.5941], ["Si", 0.3289, 0.1598, 0.5956], ["Si", 0.5043, 0.505, 0.5963], ["Si", 0.6663, 0.8361, 0.5959], ["Si", 0.4985, 0.0009, 0.5967], ["Si", 0.6701, 0.3356, 0.5972], ["Si", 0.8375, 0.6714, 0.594], ["Si", 0.8333, 0.1682, 0.5953], ["C", 0.1714, 0.6689, 0.5808], ["C", 0.3351, 0.0009, 0.5806], ["C", 0.1661, 0.1667, 0.5817], ["C", 0.3367, 0.5004, 0.5814], ["C", 0.5022, 0.8367, 0.5814], ["C", 0.5003, 0.3332, 0.5839], ["C", 0.6693, 0.6698, 0.5817], ["C", 0.8316, 0.0017, 0.5814], ["C", 0.6666, 0.1686, 0.5826], ["C", 0.8353, 0.5018, 0.582], ["C", 0.0029, 0.8365, 0.581], ["C", 0.0017, 0.3356, 0.5816], ["Si", 0.1676, 0.667, 0.54], ["Si", 0.3339, 0.0003, 0.5402], ["Si", 0.1665, 0.1665, 0.5406], ["Si", 0.3341, 0.5, 0.5404], ["Si", 0.5006, 0.8344, 0.5406], ["Si", 0.5001, 0.3332, 0.5415], ["Si", 0.6668, 0.6673, 0.5407], ["Si", 0.8325, 0.0002, 0.5406], ["Si", 0.6663, 0.1669, 0.5411], ["Si", 0.8332, 0.4998, 0.5406], ["Si", 0.0004, 0.8341, 0.5402], ["Si", 0.0001, 0.3335, 0.5405], ["C", 0.1667, 0.5, 0.5269], ["C", 0.3333, 0.8333, 0.5269], ["C", 0.1667, 1.0, 0.5269], ["C", 0.3333, 0.3333, 0.5269], ["C", 0.5, 0.6667, 0.5269], ["C", 0.5, 0.1667, 0.5269], ["C", 0.6667, 0.5, 0.5269], ["C", 0.8333, 0.8333, 0.5269], ["C", 0.6667, 1.0, 0.5269], ["C", 0.8333, 0.3333, 0.5269], ["C", 0.0, 0.6667, 0.5269], ["C", 0.0, 0.1667, 0.5269], ["Si", 0.1667, 0.5, 0.4858], ["Si", 0.3333, 0.8333, 0.4858], ["Si", 0.1667, 1.0, 0.4858], ["Si", 0.3333, 0.3333, 0.4858], ["Si", 0.5, 0.6667, 0.4858], ["Si", 0.5, 0.1667, 0.4858], ["Si", 0.6667, 0.5, 0.4858], ["Si", 0.8333, 0.8333, 0.4858], ["Si", 0.6667, 1.0, 0.4858], ["Si", 0.8333, 0.3333, 0.4858], ["Si", 0.0, 0.6667, 0.4858], ["Si", 0.0, 0.1667, 0.4858], ["C", 0.1667, 0.6667, 0.4721], ["C", 0.3333, 0.0, 0.4721], ["C", 0.1667, 0.1667, 0.4721], ["C", 0.3333, 0.5, 0.4721], ["C", 0.5, 0.8333, 0.4721], ["C", 0.5, 0.3333, 0.4721], ["C", 0.6667, 0.6667, 0.4721], ["C", 0.8333, 0.0, 0.4721], ["C", 0.6667, 0.1667, 0.4721], ["C", 0.8333, 0.5, 0.4721], ["C", 0.0, 0.8333, 0.4721], ["C", 0.0, 0.3333, 0.4721], ["Si", 0.1667, 0.6667, 0.4311], ["Si", 0.3333, 0.0, 0.4311], ["Si", 0.1667, 0.1667, 0.4311], ["Si", 0.3333, 0.5, 0.4311], ["Si", 0.5, 0.8333, 0.4311], ["Si", 0.5, 0.3333, 0.4311], ["Si", 0.6667, 0.6667, 0.4311], ["Si", 0.8333, 0.0, 0.4311], ["Si", 0.6667, 0.1667, 0.4311], ["Si", 0.8333, 0.5, 0.4311], ["Si", 0.0, 0.8333, 0.4311], ["Si", 0.0, 0.3333, 0.4311], ["C", 1.0, 0.5, 0.4176], ["C", 0.1667, 0.8333, 0.4176], ["C", 0.0, 0.0, 0.4176], ["C", 0.1667, 0.3333, 0.4176], ["C", 0.3333, 0.6667, 0.4176], ["C", 0.3333, 0.1667, 0.4176], ["C", 0.5, 0.5, 0.4176], ["C", 0.6667, 0.8333, 0.4176], ["C", 0.5, 1.0, 0.4176], ["C", 0.6667, 0.3333, 0.4176], ["C", 0.8333, 0.6667, 0.4176], ["C", 0.8333, 0.1667, 0.4176], ["Si", 1.0, 0.5, 0.3764], ["Si", 0.1667, 0.8333, 0.3764], ["Si", 0.0, 0.0, 0.3764], ["Si", 0.1667, 0.3333, 0.3764], ["Si", 0.3333, 0.6667, 0.3764], ["Si", 0.3333, 0.1667, 0.3764], ["Si", 0.5, 0.5, 0.3764], ["Si", 0.6667, 0.8333, 0.3764], ["Si", 0.5, 1.0, 0.3764], ["Si", 0.6667, 0.3333, 0.3764], ["Si", 0.8333, 0.6667, 0.3764], ["Si", 0.8333, 0.1667, 0.3764], ["C", 0.1667, 0.6667, 0.3627], ["C", 0.3333, 0.0, 0.3627], ["C", 0.1667, 0.1667, 0.3627], ["C", 0.3333, 0.5, 0.3627], ["C", 0.5, 0.8333, 0.3627], ["C", 0.5, 0.3333, 0.3627], ["C", 0.6667, 0.6667, 0.3627], ["C", 0.8333, 0.0, 0.3627], ["C", 0.6667, 0.1667, 0.3627], ["C", 0.8333, 0.5, 0.3627], ["C", 0.0, 0.8333, 0.3627], ["C", 0.0, 0.3333, 0.3627], ["H", 0.1667, 0.6667, 0.3395], ["H", 0.3333, 0.0, 0.3395], ["H", 0.1667, 0.1667, 0.3395], ["H", 0.3333, 0.5, 0.3395], ["H", 0.5, 0.8333, 0.3395], ["H", 0.5, 0.3333, 0.3395], ["H", 0.6667, 0.6667, 0.3395], ["H", 0.8333, 0.0, 0.3395], ["H", 0.6667, 0.1667, 0.3395], ["H", 0.8333, 0.5, 0.3395], ["H", 0.0, 0.8333, 0.3395], ["H", 0.0, 0.3333, 0.3395], ["Si", 0.9992, 0.504, 0.999], ["Si", 0.1698, 0.8381, 0.9981], ["Si", 0.9995, 0.0018, 0.0022], ["Si", 0.1653, 0.3368, 0.0016], ["Si", 0.3293, 0.6672, 1.0], ["Si", 0.3335, 0.1721, 0.9994], ["Si", 0.5003, 0.5067, 0.9991], ["Si", 0.6685, 0.8368, 0.0009], ["Si", 0.4999, 0.0014, 0.9995], ["Si", 0.6671, 0.336, 0.0007], ["Si", 0.8343, 0.6666, 0.9986], ["Si", 0.8327, 0.1696, 0.9996], ["C", 0.1646, 0.6696, 0.0132], ["C", 0.334, 0.0046, 0.0128], ["C", 0.1673, 0.1699, 0.0143], ["C", 0.3334, 0.5018, 0.0141], ["C", 0.4991, 0.8342, 0.0134], ["C", 0.5002, 0.3382, 0.0128], ["C", 0.6689, 0.669, 0.0133], ["C", 0.8331, 0.0035, 0.0141], ["C", 0.6663, 0.1685, 0.014], ["C", 0.8339, 0.502, 0.0132], ["C", 0.0005, 0.8337, 0.013], ["C", 0.9987, 0.3373, 0.0134], ["Si", 0.1661, 0.6672, 0.0543], ["Si", 0.3334, 0.0007, 0.0541], ["Si", 0.1672, 0.1674, 0.0551], ["Si", 0.3337, 0.5005, 0.0548], ["Si", 0.4996, 0.8334, 0.0544], ["Si", 0.4998, 0.3342, 0.0543], ["Si", 0.6671, 0.6668, 0.0544], ["Si", 0.8329, 0.0006, 0.055], ["Si", 0.6665, 0.1668, 0.0547], ["Si", 0.8338, 0.5006, 0.0545], ["Si", 0.0, 0.8327, 0.0543], ["Si", 0.9996, 0.3344, 0.0546], ["C", 0.1667, 0.5, 0.0682], ["C", 0.3333, 0.8333, 0.0682], ["C", 0.1667, 1.0, 0.0682], ["C", 0.3333, 0.3333, 0.0682], ["C", 0.5, 0.6667, 0.0682], ["C", 0.5, 0.1667, 0.0682], ["C", 0.6667, 0.5, 0.0682], ["C", 0.8333, 0.8333, 0.0682], ["C", 0.6667, 1.0, 0.0682], ["C", 0.8333, 0.3333, 0.0682], ["C", 0.0, 0.6667, 0.0682], ["C", 0.0, 0.1667, 0.0682], ["Si", 0.1667, 0.5, 0.1094], ["Si", 0.3333, 0.8333, 0.1094], ["Si", 0.1667, 1.0, 0.1094], ["Si", 0.3333, 0.3333, 0.1094], ["Si", 0.5, 0.6667, 0.1094], ["Si", 0.5, 0.1667, 0.1094], ["Si", 0.6667, 0.5, 0.1094], ["Si", 0.8333, 0.8333, 0.1094], ["Si", 0.6667, 1.0, 0.1094], ["Si", 0.8333, 0.3333, 0.1094], ["Si", 0.0, 0.6667, 0.1094], ["Si", 0.0, 0.1667, 0.1094], ["C", 0.1667, 0.6667, 0.1231], ["C", 0.3333, 0.0, 0.1231], ["C", 0.1667, 0.1667, 0.1231], ["C", 0.3333, 0.5, 0.1231], ["C", 0.5, 0.8333, 0.1231], ["C", 0.5, 0.3333, 0.1231], ["C", 0.6667, 0.6667, 0.1231], ["C", 0.8333, 0.0, 0.1231], ["C", 0.6667, 0.1667, 0.1231], ["C", 0.8333, 0.5, 0.1231], ["C", 0.0, 0.8333, 0.1231], ["C", 0.0, 0.3333, 0.1231], ["Si", 0.1667, 0.6667, 0.1641], ["Si", 0.3333, 0.0, 0.1641], ["Si", 0.1667, 0.1667, 0.1641], ["Si", 0.3333, 0.5, 0.1641], ["Si", 0.5, 0.8333, 0.1641], ["Si", 0.5, 0.3333, 0.1641], ["Si", 0.6667, 0.6667, 0.1641], ["Si", 0.8333, 0.0, 0.1641], ["Si", 0.6667, 0.1667, 0.1641], ["Si", 0.8333, 0.5, 0.1641], ["Si", 0.0, 0.8333, 0.1641], ["Si", 0.0, 0.3333, 0.1641], ["C", 1.0, 0.5, 0.1776], ["C", 0.1667, 0.8333, 0.1776], ["C", 0.0, 0.0, 0.1776], ["C", 0.1667, 0.3333, 0.1776], ["C", 0.3333, 0.6667, 0.1776], ["C", 0.3333, 0.1667, 0.1776], ["C", 0.5, 0.5, 0.1776], ["C", 0.6667, 0.8333, 0.1776], ["C", 0.5, 1.0, 0.1776], ["C", 0.6667, 0.3333, 0.1776], ["C", 0.8333, 0.6667, 0.1776], ["C", 0.8333, 0.1667, 0.1776], ["Si", 1.0, 0.5, 0.2187], ["Si", 0.1667, 0.8333, 0.2187], ["Si", 0.0, 0.0, 0.2187], ["Si", 0.1667, 0.3333, 0.2187], ["Si", 0.3333, 0.6667, 0.2187], ["Si", 0.3333, 0.1667, 0.2187], ["Si", 0.5, 0.5, 0.2187], ["Si", 0.6667, 0.8333, 0.2187], ["Si", 0.5, 1.0, 0.2187], ["Si", 0.6667, 0.3333, 0.2187], ["Si", 0.8333, 0.6667, 0.2187], ["Si", 0.8333, 0.1667, 0.2187], ["C", 0.1667, 0.6667, 0.2324], ["C", 0.3333, 0.0, 0.2324], ["C", 0.1667, 0.1667, 0.2324], ["C", 0.3333, 0.5, 0.2324], ["C", 0.5, 0.8333, 0.2324], ["C", 0.5, 0.3333, 0.2324], ["C", 0.6667, 0.6667, 0.2324], ["C", 0.8333, 0.0, 0.2324], ["C", 0.6667, 0.1667, 0.2324], ["C", 0.8333, 0.5, 0.2324], ["C", 0.0, 0.8333, 0.2324], ["C", 0.0, 0.3333, 0.2324], ["H", 0.1667, 0.6667, 0.2557], ["H", 0.3333, 0.0, 0.2557], ["H", 0.1667, 0.1667, 0.2557], ["H", 0.3333, 0.5, 0.2557], ["H", 0.5, 0.8333, 0.2557], ["H", 0.5, 0.3333, 0.2557], ["H", 0.6667, 0.6667, 0.2557], ["H", 0.8333, 0.0, 0.2557], ["H", 0.6667, 0.1667, 0.2557], ["H", 0.8333, 0.5, 0.2557], ["H", 0.0, 0.8333, 0.2557], ["H", 0.0, 0.3333, 0.2557], ["Ga", 0.195, 0.5501, 0.8308], ["O", 0.7761, 0.0293, 0.8264], ["O", 0.9123, 0.958, 0.7336], ["Ga", 0.1609, 0.5125, 0.9436], ["O", 0.7802, 0.2478, 0.7816], ["O", 0.3948, 0.5566, 0.682], ["N", 0.0823, 0.1721, 0.8561], ["O", 0.4907, 0.0057, 0.6317], ["O", 0.1377, 0.8092, 0.787], ["Ga", 0.7162, 0.5885, 0.7082], ["O", 0.2268, 0.4408, 0.9142], ["O", 0.3676, 0.4023, 0.7539], ["Ga", 0.3065, 0.9105, 0.8598], ["Ga", 0.3704, 0.4613, 0.7927], ["Ga", 0.8827, 0.0494, 0.8616], ["Ga", 0.5432, 0.0585, 0.7677], ["O", 0.0954, 0.0892, 0.9135], ["N", 0.7314, 0.7427, 0.6814], ["O", 0.0613, 0.2947, 0.7455], ["Ga", 0.078, 0.0183, 0.7099], ["Ga", 0.3709, 0.7892, 0.7115], ["Ga", 0.516, 0.2658, 0.802], ["Ga", 0.0529, 0.736, 0.6954], ["O", 0.2024, 0.6715, 0.9078], ["O", 0.2859, 0.9723, 0.8971], ["O", 0.6679, 0.3337, 0.9649], ["Ga", 0.5501, 0.6883, 0.6582], ["O", 0.7032, 0.4354, 0.804], ["O", 0.181, 0.8302, 0.6291], ["O", 0.504, 0.5232, 0.9631], ["N", 0.2172, 0.4931, 0.7952], ["N", 0.3086, 0.5167, 0.8583], ["N", 0.0689, 0.906, 0.6777], ["Ga", 0.1488, 0.5054, 0.7591], ["O", 0.0034, 0.0122, 0.9669], ["O", 0.1642, 0.3343, 0.6306], ["N", 0.2363, 0.7731, 0.6831], ["Ga", 0.4976, 0.6957, 0.9481], ["O", 0.6165, 0.9336, 0.7696], ["Ga", 0.6027, 0.9305, 0.8938], ["O", 0.5026, 0.0793, 0.8076], ["N", 0.9054, 0.4536, 0.9012], ["O", 0.9804, 0.9919, 0.6299], ["O", 0.5078, 0.0089, 0.9642], ["O", 0.6142, 0.2019, 0.9131], ["O", 0.8815, 0.7475, 0.7965], ["O", 0.5266, 0.2302, 0.7625], ["Ga", 0.6265, 0.0628, 0.8347], ["N", 0.3879, 0.3233, 0.8169], ["Ga", 0.9506, 0.6738, 0.7649], ["Ga", 0.6991, 0.6108, 0.8084], ["O", 0.8026, 0.0783, 0.7029], ["Ga", 0.7765, 0.2664, 0.8885], ["N", 0.2495, 0.1007, 0.7354], ["La", 0.8565, 0.8639, 0.9282], ["N", 0.5258, 0.7469, 0.9084], ["O", 0.7088, 0.2523, 0.8481], ["O", 0.848, 0.6737, 0.6302], ["Ga", 0.8939, 0.8411, 0.6553], ["O", 0.9929, 0.4561, 0.8382], ["O", 0.1315, 0.205, 0.6943], ["O", 0.689, 0.3516, 0.6335], ["Ga", 0.2008, 0.6769, 0.6479], ["Ga", 0.1915, 0.8272, 0.9247], ["O", 0.1535, 0.3305, 0.9655], ["O", 0.11, 0.1303, 0.7886], ["Ga", 0.4401, 0.4336, 0.8534], ["O", 0.1886, 0.7157, 0.8485], ["O", 0.0004, 0.5078, 0.9623], ["La", 0.646, 0.117, 0.6716], ["Ga", 0.8491, 0.5148, 0.6487], ["Ga", 0.9844, 0.2338, 0.7073], ["Ga", 0.2639, 0.9772, 0.6595], ["Ga", 0.007, 0.3386, 0.6467], ["O", 0.6292, 0.5824, 0.8465], ["N", 0.3228, 0.658, 0.9634], ["O", 0.824, 0.1686, 0.9641], ["O", 0.7172, 0.5837, 0.9084], ["O", 0.3923, 0.9385, 0.7418], ["N", 0.3611, 0.2953, 0.8839], ["Ga", 0.7802, 0.6747, 0.8729], ["Ga", 0.2061, 0.0895, 0.8815], ["O", 0.6616, 0.8339, 0.6313], ["O", 0.3089, 0.1359, 0.6308], ["O", 0.061, 0.7848, 0.734], ["O", 0.9739, 0.508, 0.7605], ["O", 0.508, 0.5186, 0.6319], ["Ga", 0.0537, 0.812, 0.8233], ["Ga", 0.1942, 0.1575, 0.8248], ["O", 0.5229, 0.4192, 0.7069], ["O", 0.4147, 0.1294, 0.6827], ["O", 0.9248, 0.6716, 0.8508], ["O", 0.8366, 0.6592, 0.9629], ["Ga", 0.7284, 0.8788, 0.7092], ["N", 0.7843, 0.0912, 0.8911], ["Ga", 0.341, 0.6266, 0.8929], ["O", 0.6653, 0.2518, 0.7184], ["Ga", 0.4286, 0.5372, 0.7211], ["O", 0.3474, 0.6681, 0.6298], ["O", 0.9675, 0.3595, 0.6837], ["O", 0.1776, 0.8498, 0.9632], ["Ga", 0.4659, 0.2192, 0.7209], ["O", 0.6719, 0.8337, 0.9651], ["O", 0.8407, 0.1817, 0.6311], ["Ga", 0.1927, 0.332, 0.8806], ["Ga", 0.1542, 0.172, 0.9488], ["La", 0.5166, 0.3609, 0.926], ["O", 0.7679, 0.55, 0.7453], ["La", 0.345, 0.3215, 0.6642], ["Ga", 0.7656, 0.3687, 0.7501], ["O", 0.8693, 0.5718, 0.6871], ["N", 0.0178, 0.5164, 0.6327], ["O", 0.8373, 0.8663, 0.876], ["O", 0.9998, 0.7532, 0.9136], ["Ga", 0.222, 0.93, 0.7545], ["Ga", 0.8826, 0.5689, 0.9308], ["Ga", 0.0164, 0.5868, 0.8725], ["La", 0.8722, 0.0706, 0.777], ["Ga", 0.8272, 0.3641, 0.8169], ["O", 0.3268, 0.1898, 0.9633], ["Ga", 0.1989, 0.2263, 0.754], ["Ga", 0.5123, 0.7377, 0.7632], ["N", 0.1954, 0.9897, 0.8421], ["Ga", 0.6653, 0.167, 0.9488], ["O", 0.4915, 0.9329, 0.8609], ["O", 0.5477, 0.8674, 0.6927], ["O", 0.6136, 0.7029, 0.7334], ["O", 0.5506, 0.6356, 0.7926], ["N", 0.333, 0.6399, 0.7396]]}, "structure_after_r2scan": {"lattice_angstrom": [[9.228, 5.328, 0.0], [-9.228, 5.328, 0.0], [0.0, 0.0, 46.045]], "sites_fractional": [["Si", 0.0052, 0.5042, 0.5941], ["Si", 0.1707, 0.8344, 0.5936], ["Si", 0.9966, 0.9993, 0.5953], ["Si", 0.1691, 0.3331, 0.5945], ["Si", 0.3391, 0.667, 0.5942], ["Si", 0.3286, 0.1583, 0.5954], ["Si", 0.5041, 0.5027, 0.5957], ["Si", 0.6656, 0.834, 0.5959], ["Si", 0.4983, 0.9992, 0.5966], ["Si", 0.669, 0.334, 0.5971], ["Si", 0.837, 0.6699, 0.5939], ["Si", 0.8334, 0.1675, 0.5955], ["C", 0.1707, 0.6675, 0.5808], ["C", 0.3348, 0.9994, 0.5807], ["C", 0.1659, 0.1654, 0.5817], ["C", 0.3364, 0.4992, 0.5813], ["C", 0.5017, 0.8352, 0.5815], ["C", 0.4998, 0.3313, 0.5837], ["C", 0.6693, 0.6685, 0.5816], ["C", 0.8314, 0.0007, 0.5817], ["C", 0.6665, 0.1673, 0.5827], ["C", 0.8346, 0.5005, 0.5819], ["C", 0.0029, 0.8351, 0.5812], ["C", 0.0017, 0.3344, 0.5816], ["Si", 0.1675, 0.6668, 0.5401], ["Si", 0.3338, 0.9999, 0.5403], ["Si", 0.1664, 0.1663, 0.5407], ["Si", 0.334, 0.4997, 0.5404], ["Si", 0.5005, 0.8341, 0.5407], ["Si", 0.4999, 0.3326, 0.5414], ["Si", 0.6669, 0.6671, 0.5406], ["Si", 0.8324, 0.0, 0.5407], ["Si", 0.6662, 0.1665, 0.5412], ["Si", 0.8332, 0.4996, 0.5406], ["Si", 0.0005, 0.8339, 0.5403], ["Si", 0.0002, 0.3333, 0.5405], ["C", 0.1667, 0.5, 0.5269], ["C", 0.3333, 0.8333, 0.5269], ["C", 0.1667, 1.0, 0.5269], ["C", 0.3333, 0.3333, 0.5269], ["C", 0.5, 0.6667, 0.5269], ["C", 0.5, 0.1667, 0.5269], ["C", 0.6667, 0.5, 0.5269], ["C", 0.8333, 0.8333, 0.5269], ["C", 0.6667, 1.0, 0.5269], ["C", 0.8333, 0.3333, 0.5269], ["C", 0.0, 0.6667, 0.5269], ["C", 0.0, 0.1667, 0.5269], ["Si", 0.1667, 0.5, 0.4858], ["Si", 0.3333, 0.8333, 0.4858], ["Si", 0.1667, 1.0, 0.4858], ["Si", 0.3333, 0.3333, 0.4858], ["Si", 0.5, 0.6667, 0.4858], ["Si", 0.5, 0.1667, 0.4858], ["Si", 0.6667, 0.5, 0.4858], ["Si", 0.8333, 0.8333, 0.4858], ["Si", 0.6667, 1.0, 0.4858], ["Si", 0.8333, 0.3333, 0.4858], ["Si", 0.0, 0.6667, 0.4858], ["Si", 0.0, 0.1667, 0.4858], ["C", 0.1667, 0.6667, 0.4721], ["C", 0.3333, 0.0, 0.4721], ["C", 0.1667, 0.1667, 0.4721], ["C", 0.3333, 0.5, 0.4721], ["C", 0.5, 0.8333, 0.4721], ["C", 0.5, 0.3333, 0.4721], ["C", 0.6667, 0.6667, 0.4721], ["C", 0.8333, 0.0, 0.4721], ["C", 0.6667, 0.1667, 0.4721], ["C", 0.8333, 0.5, 0.4721], ["C", 0.0, 0.8333, 0.4721], ["C", 0.0, 0.3333, 0.4721], ["Si", 0.1667, 0.6667, 0.4311], ["Si", 0.3333, 0.0, 0.4311], ["Si", 0.1667, 0.1667, 0.4311], ["Si", 0.3333, 0.5, 0.4311], ["Si", 0.5, 0.8333, 0.4311], ["Si", 0.5, 0.3333, 0.4311], ["Si", 0.6667, 0.6667, 0.4311], ["Si", 0.8333, 0.0, 0.4311], ["Si", 0.6667, 0.1667, 0.4311], ["Si", 0.8333, 0.5, 0.4311], ["Si", 0.0, 0.8333, 0.4311], ["Si", 0.0, 0.3333, 0.4311], ["C", 1.0, 0.5, 0.4176], ["C", 0.1667, 0.8333, 0.4176], ["C", 0.0, 0.0, 0.4176], ["C", 0.1667, 0.3333, 0.4176], ["C", 0.3333, 0.6667, 0.4176], ["C", 0.3333, 0.1667, 0.4176], ["C", 0.5, 0.5, 0.4176], ["C", 0.6667, 0.8333, 0.4176], ["C", 0.5, 1.0, 0.4176], ["C", 0.6667, 0.3333, 0.4176], ["C", 0.8333, 0.6667, 0.4176], ["C", 0.8333, 0.1667, 0.4176], ["Si", 1.0, 0.5, 0.3764], ["Si", 0.1667, 0.8333, 0.3764], ["Si", 0.0, 0.0, 0.3764], ["Si", 0.1667, 0.3333, 0.3764], ["Si", 0.3333, 0.6667, 0.3764], ["Si", 0.3333, 0.1667, 0.3764], ["Si", 0.5, 0.5, 0.3764], ["Si", 0.6667, 0.8333, 0.3764], ["Si", 0.5, 1.0, 0.3764], ["Si", 0.6667, 0.3333, 0.3764], ["Si", 0.8333, 0.6667, 0.3764], ["Si", 0.8333, 0.1667, 0.3764], ["C", 0.1667, 0.6667, 0.3627], ["C", 0.3333, 0.0, 0.3627], ["C", 0.1667, 0.1667, 0.3627], ["C", 0.3333, 0.5, 0.3627], ["C", 0.5, 0.8333, 0.3627], ["C", 0.5, 0.3333, 0.3627], ["C", 0.6667, 0.6667, 0.3627], ["C", 0.8333, 0.0, 0.3627], ["C", 0.6667, 0.1667, 0.3627], ["C", 0.8333, 0.5, 0.3627], ["C", 0.0, 0.8333, 0.3627], ["C", 0.0, 0.3333, 0.3627], ["H", 0.1667, 0.6667, 0.3395], ["H", 0.3333, 0.0, 0.3395], ["H", 0.1667, 0.1667, 0.3395], ["H", 0.3333, 0.5, 0.3395], ["H", 0.5, 0.8333, 0.3395], ["H", 0.5, 0.3333, 0.3395], ["H", 0.6667, 0.6667, 0.3395], ["H", 0.8333, 0.0, 0.3395], ["H", 0.6667, 0.1667, 0.3395], ["H", 0.8333, 0.5, 0.3395], ["H", 0.0, 0.8333, 0.3395], ["H", 0.0, 0.3333, 0.3395], ["Si", 0.9974, 0.5004, 0.9999], ["Si", 0.1682, 0.835, 0.9982], ["Si", 0.9965, 0.9969, 0.0025], ["Si", 0.1638, 0.3306, 0.0019], ["Si", 0.3261, 0.6632, 0.9994], ["Si", 0.3328, 0.168, 0.9997], ["Si", 0.4989, 0.5022, 0.999], ["Si", 0.6659, 0.8326, 0.0006], ["Si", 0.4981, 0.998, 0.9997], ["Si", 0.6662, 0.3328, 0.0007], ["Si", 0.8324, 0.6629, 0.9991], ["Si", 0.8313, 0.1657, 0.9998], ["C", 0.1632, 0.667, 0.0133], ["C", 0.3327, 0.0012, 0.0129], ["C", 0.1656, 0.1651, 0.0143], ["C", 0.3314, 0.4983, 0.0137], ["C", 0.4967, 0.8303, 0.0131], ["C", 0.4993, 0.3349, 0.0127], ["C", 0.6668, 0.6658, 0.0133], ["C", 0.8309, 0.9995, 0.0141], ["C", 0.6651, 0.1656, 0.014], ["C", 0.8321, 0.4986, 0.0136], ["C", 0.999, 0.8305, 0.0131], ["C", 0.9983, 0.3335, 0.0135], ["Si", 0.1661, 0.6669, 0.0543], ["Si", 0.3331, 0.0002, 0.0542], ["Si", 0.167, 0.1665, 0.0551], ["Si", 0.3334, 0.4999, 0.0546], ["Si", 0.4991, 0.8325, 0.0543], ["Si", 0.4997, 0.3337, 0.0543], ["Si", 0.6667, 0.6662, 0.0544], ["Si", 0.8322, 0.9998, 0.0549], ["Si", 0.6663, 0.1663, 0.0547], ["Si", 0.8335, 0.5, 0.0546], ["Si", 0.9998, 0.8321, 0.0544], ["Si", 0.9994, 0.3336, 0.0547], ["C", 0.1667, 0.5, 0.0682], ["C", 0.3333, 0.8333, 0.0682], ["C", 0.1667, 1.0, 0.0682], ["C", 0.3333, 0.3333, 0.0682], ["C", 0.5, 0.6667, 0.0682], ["C", 0.5, 0.1667, 0.0682], ["C", 0.6667, 0.5, 0.0682], ["C", 0.8333, 0.8333, 0.0682], ["C", 0.6667, 1.0, 0.0682], ["C", 0.8333, 0.3333, 0.0682], ["C", 0.0, 0.6667, 0.0682], ["C", 0.0, 0.1667, 0.0682], ["Si", 0.1667, 0.5, 0.1094], ["Si", 0.3333, 0.8333, 0.1094], ["Si", 0.1667, 1.0, 0.1094], ["Si", 0.3333, 0.3333, 0.1094], ["Si", 0.5, 0.6667, 0.1094], ["Si", 0.5, 0.1667, 0.1094], ["Si", 0.6667, 0.5, 0.1094], ["Si", 0.8333, 0.8333, 0.1094], ["Si", 0.6667, 1.0, 0.1094], ["Si", 0.8333, 0.3333, 0.1094], ["Si", 0.0, 0.6667, 0.1094], ["Si", 0.0, 0.1667, 0.1094], ["C", 0.1667, 0.6667, 0.1231], ["C", 0.3333, 0.0, 0.1231], ["C", 0.1667, 0.1667, 0.1231], ["C", 0.3333, 0.5, 0.1231], ["C", 0.5, 0.8333, 0.1231], ["C", 0.5, 0.3333, 0.1231], ["C", 0.6667, 0.6667, 0.1231], ["C", 0.8333, 0.0, 0.1231], ["C", 0.6667, 0.1667, 0.1231], ["C", 0.8333, 0.5, 0.1231], ["C", 0.0, 0.8333, 0.1231], ["C", 0.0, 0.3333, 0.1231], ["Si", 0.1667, 0.6667, 0.1641], ["Si", 0.3333, 0.0, 0.1641], ["Si", 0.1667, 0.1667, 0.1641], ["Si", 0.3333, 0.5, 0.1641], ["Si", 0.5, 0.8333, 0.1641], ["Si", 0.5, 0.3333, 0.1641], ["Si", 0.6667, 0.6667, 0.1641], ["Si", 0.8333, 0.0, 0.1641], ["Si", 0.6667, 0.1667, 0.1641], ["Si", 0.8333, 0.5, 0.1641], ["Si", 0.0, 0.8333, 0.1641], ["Si", 0.0, 0.3333, 0.1641], ["C", 1.0, 0.5, 0.1776], ["C", 0.1667, 0.8333, 0.1776], ["C", 0.0, 0.0, 0.1776], ["C", 0.1667, 0.3333, 0.1776], ["C", 0.3333, 0.6667, 0.1776], ["C", 0.3333, 0.1667, 0.1776], ["C", 0.5, 0.5, 0.1776], ["C", 0.6667, 0.8333, 0.1776], ["C", 0.5, 1.0, 0.1776], ["C", 0.6667, 0.3333, 0.1776], ["C", 0.8333, 0.6667, 0.1776], ["C", 0.8333, 0.1667, 0.1776], ["Si", 1.0, 0.5, 0.2187], ["Si", 0.1667, 0.8333, 0.2187], ["Si", 0.0, 0.0, 0.2187], ["Si", 0.1667, 0.3333, 0.2187], ["Si", 0.3333, 0.6667, 0.2187], ["Si", 0.3333, 0.1667, 0.2187], ["Si", 0.5, 0.5, 0.2187], ["Si", 0.6667, 0.8333, 0.2187], ["Si", 0.5, 1.0, 0.2187], ["Si", 0.6667, 0.3333, 0.2187], ["Si", 0.8333, 0.6667, 0.2187], ["Si", 0.8333, 0.1667, 0.2187], ["C", 0.1667, 0.6667, 0.2324], ["C", 0.3333, 0.0, 0.2324], ["C", 0.1667, 0.1667, 0.2324], ["C", 0.3333, 0.5, 0.2324], ["C", 0.5, 0.8333, 0.2324], ["C", 0.5, 0.3333, 0.2324], ["C", 0.6667, 0.6667, 0.2324], ["C", 0.8333, 0.0, 0.2324], ["C", 0.6667, 0.1667, 0.2324], ["C", 0.8333, 0.5, 0.2324], ["C", 0.0, 0.8333, 0.2324], ["C", 0.0, 0.3333, 0.2324], ["H", 0.1667, 0.6667, 0.2557], ["H", 0.3333, 0.0, 0.2557], ["H", 0.1667, 0.1667, 0.2557], ["H", 0.3333, 0.5, 0.2557], ["H", 0.5, 0.8333, 0.2557], ["H", 0.5, 0.3333, 0.2557], ["H", 0.6667, 0.6667, 0.2557], ["H", 0.8333, 0.0, 0.2557], ["H", 0.6667, 0.1667, 0.2557], ["H", 0.8333, 0.5, 0.2557], ["H", 0.0, 0.8333, 0.2557], ["H", 0.0, 0.3333, 0.2557], ["Ga", 0.1972, 0.5498, 0.8289], ["O", 0.7744, 0.0191, 0.827], ["O", 0.9107, 0.9631, 0.7334], ["Ga", 0.1513, 0.4825, 0.9471], ["O", 0.7986, 0.2566, 0.7829], ["O", 0.4061, 0.5567, 0.6821], ["N", 0.0814, 0.1614, 0.8562], ["O", 0.4897, 0.002, 0.6318], ["O", 0.1392, 0.805, 0.785], ["Ga", 0.7185, 0.5846, 0.7092], ["O", 0.2, 0.4467, 0.9112], ["O", 0.3701, 0.3925, 0.7541], ["Ga", 0.2998, 0.8885, 0.8629], ["Ga", 0.3698, 0.4491, 0.7929], ["Ga", 0.882, 0.0365, 0.8621], ["Ga", 0.528, 0.0354, 0.768], ["O", 0.0907, 0.0758, 0.9137], ["N", 0.7363, 0.7391, 0.6815], ["O", 0.0637, 0.2863, 0.7446], ["Ga", 0.0776, 0.0122, 0.7097], ["Ga", 0.3712, 0.7793, 0.712], ["Ga", 0.5147, 0.253, 0.802], ["Ga", 0.0529, 0.7296, 0.6954], ["O", 0.2123, 0.705, 0.8936], ["O", 0.2915, 0.9791, 0.8988], ["O", 0.6688, 0.3292, 0.9648], ["Ga", 0.56, 0.6764, 0.6571], ["O", 0.6994, 0.4206, 0.8055], ["O", 0.1822, 0.8267, 0.6294], ["O", 0.4994, 0.5142, 0.9628], ["N", 0.2113, 0.4732, 0.7948], ["N", 0.3078, 0.5113, 0.8569], ["N", 0.0715, 0.9011, 0.6776], ["Ga", 0.1548, 0.4959, 0.7582], ["O", 0.9985, 0.0038, 0.967], ["O", 0.1652, 0.3328, 0.6306], ["N", 0.2372, 0.7655, 0.6837], ["Ga", 0.4912, 0.6843, 0.9479], ["O", 0.619, 0.9263, 0.7688], ["Ga", 0.6034, 0.9194, 0.8941], ["O", 0.5075, 0.0704, 0.8079], ["N", 0.9065, 0.443, 0.9035], ["O", 0.9811, 0.9912, 0.63], ["O", 0.5058, 0.0044, 0.9644], ["O", 0.6148, 0.1932, 0.9133], ["O", 0.8845, 0.7248, 0.7982], ["O", 0.5193, 0.2089, 0.7628], ["Ga", 0.6248, 0.0522, 0.8358], ["N", 0.3868, 0.3113, 0.8174], ["Ga", 0.9529, 0.6666, 0.7648], ["Ga", 0.6989, 0.5972, 0.8087], ["O", 0.8224, 0.0741, 0.6946], ["Ga", 0.7805, 0.2555, 0.89], ["N", 0.2495, 0.0941, 0.7348], ["La", 0.8523, 0.852, 0.9284], ["N", 0.5165, 0.7352, 0.9085], ["O", 0.7137, 0.2422, 0.8496], ["O", 0.8483, 0.6717, 0.6302], ["Ga", 0.8982, 0.8404, 0.6552], ["O", 0.9976, 0.4524, 0.8403], ["O", 0.1424, 0.2017, 0.6942], ["O", 0.6869, 0.349, 0.6335], ["Ga", 0.1994, 0.672, 0.6481], ["Ga", 0.1911, 0.8284, 0.9245], ["O", 0.1518, 0.3187, 0.9652], ["O", 0.1099, 0.1194, 0.7884], ["Ga", 0.4384, 0.4262, 0.8535], ["O", 0.2025, 0.7265, 0.8373], ["O", 0.9977, 0.4998, 0.9632], ["La", 0.645, 0.1092, 0.6711], ["Ga", 0.8475, 0.5121, 0.6483], ["Ga", 0.9934, 0.2304, 0.7058], ["Ga", 0.2664, 0.9743, 0.6594], ["Ga", 0.0087, 0.3386, 0.6467], ["O", 0.6313, 0.5689, 0.8471], ["N", 0.3136, 0.6486, 0.9623], ["O", 0.8246, 0.1652, 0.9643], ["O", 0.7166, 0.5734, 0.9089], ["O", 0.3824, 0.9212, 0.7419], ["N", 0.3535, 0.2949, 0.8852], ["Ga", 0.7832, 0.6628, 0.8731], ["Ga", 0.2049, 0.085, 0.8814], ["O", 0.6606, 0.8288, 0.6314], ["O", 0.3102, 0.134, 0.6308], ["O", 0.0483, 0.7838, 0.733], ["O", 0.9865, 0.5083, 0.7567], ["O", 0.5104, 0.5123, 0.6314], ["Ga", 0.0722, 0.7977, 0.8236], ["Ga", 0.193, 0.1426, 0.8248], ["O", 0.5264, 0.4112, 0.7072], ["O", 0.417, 0.1243, 0.6831], ["O", 0.9374, 0.668, 0.8535], ["O", 0.8334, 0.6526, 0.9635], ["Ga", 0.7334, 0.8792, 0.7083], ["N", 0.7859, 0.0789, 0.8921], ["Ga", 0.3362, 0.6236, 0.8909], ["O", 0.6715, 0.2426, 0.7192], ["Ga", 0.4339, 0.5291, 0.7212], ["O", 0.3443, 0.6635, 0.6297], ["O", 0.9964, 0.3728, 0.6845], ["O", 0.1784, 0.8461, 0.9632], ["Ga", 0.4691, 0.2125, 0.7214], ["O", 0.6657, 0.8261, 0.9647], ["O", 0.841, 0.1837, 0.6313], ["Ga", 0.1872, 0.3294, 0.8792], ["Ga", 0.1518, 0.1563, 0.9487], ["La", 0.5176, 0.3506, 0.9257], ["O", 0.7692, 0.5379, 0.7459], ["La", 0.3471, 0.3171, 0.664], ["Ga", 0.7806, 0.364, 0.7495], ["O", 0.8687, 0.566, 0.687], ["N", 0.0159, 0.5138, 0.6327], ["O", 0.8302, 0.8519, 0.8765], ["O", 0.9986, 0.7421, 0.9153], ["Ga", 0.2163, 0.9233, 0.7532], ["Ga", 0.8809, 0.5582, 0.9326], ["Ga", 0.0162, 0.5748, 0.8747], ["La", 0.8755, 0.0744, 0.7781], ["Ga", 0.8291, 0.3586, 0.8189], ["O", 0.3258, 0.1839, 0.9635], ["Ga", 0.2001, 0.2181, 0.7538], ["Ga", 0.5212, 0.7285, 0.763], ["N", 0.1981, 0.981, 0.8435], ["Ga", 0.6644, 0.1603, 0.9492], ["O", 0.4916, 0.9244, 0.8624], ["O", 0.5554, 0.876, 0.6971], ["O", 0.6215, 0.693, 0.7332], ["O", 0.5512, 0.6242, 0.7931], ["N", 0.3407, 0.6311, 0.7398]]}, "definitions": "The barrier for holes is the channel's valence edge less the insulator's, and that for electrons is the insulator's conduction edge less the channel's. By our own rule, the glass's valence edge passes over one filled level for every 20 anions, which in oxides usually puts it 0.2 to 0.7 eV under the highest, and with nitrogen can put it further. Its conduction edge passes over up to as many empty levels that are spread over fewer than ten atoms.", "run_times": ["r²SCAN and HSE06 on the channel's crystal (8 atoms): 8 s on 16 vCPUs (Intel Xeon).", "melt, quench and vibrations of the glass with PET-MAD, 6 runs (123 atoms): 1,243 to 2,451 s each on 4 vCPUs (AMD EPYC, Intel Xeon).", "r²SCAN relaxation of the glass in the DFT code, 6 runs (123 atoms): 199 to 1,903 s each on 16 vCPUs (AMD EPYC, Intel Xeon).", "levels of the glass in the DFT code, once with HSE06 and twice with dielectric-dependent PBE0, 6 runs (123 atoms): 546 to 1,422 s each on 16 vCPUs (AMD EPYC, Intel Xeon).", "melt and quench of the insulator on the channel with PET-MAD, 10 runs (297 atoms): 758 to 3,439 s each on 16 vCPUs (AMD EPYC, Intel Xeon).", "r²SCAN relaxation of the stack in the DFT code, 10 runs (393 atoms): 201 to 845 s each on 16 vCPUs (AMD EPYC, Intel Xeon)."]}